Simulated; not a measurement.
{"formula": "NaNb3O8", "space_group": "Pmmn", "property": "lattice thermal conductivity", "of": {"temperature_K": 300}, "method": {"name": "the phonons' Boltzmann equation by relaxation times, with three-phonon and isotope scattering, and wave-like tunnelling between branches, on forces from r²SCAN", "program": "The DFT code and phono3py 4.13, with our own scripts for the force constants", "known_error": "In our tests near 300 K, some in PBEsol, crystals that were too anharmonic for this method or had imaginary modes came out at 0.3 to 4 times the measured value."}, "notes": ["The crystal is taken as perfectly ordered, and any mixing of its elements on one kind of site, as in a solid solution, would usually lower the conductivity, and greatly if their masses differ widely.", "An element's sites are numbered in the order in which the structure lists them.", "Wavevectors q are in the reciprocal axes of the conventional cell.", "The remaining notes are on the crystal's structure and ground state.", "A real form can lie above another if it is made at high pressure or temperature. DFT can also misrank two forms, as r²SCAN puts rutile above anatase, and hcp Co above bcc.", "In a wide-gap oxide of Ti, V, Nb, Ta, Mo or W, the gap in r²SCAN is typically 0 to 15% below the measured edge of absorption, by our tests."], "caution": "Some of these results are doubtful; see the notes after them.", "structure": {"origin_choice": 2, "cell": {"a": 3.78, "b": 8.802, "c": 10.251}, "sites": [["Na", "2a", 0.25, 0.25, 0.0693], ["Nb", "2b", 0.25, 0.75, 0.4813], ["Nb", "4e", 0.25, 0.0564, 0.7501], ["O", "2a", 0.25, 0.25, 0.577], ["O", "2a", 0.25, 0.25, 0.8441], ["O", "4e", 0.25, 0.578, 0.8758], ["O", "4e", 0.25, 0.5895, 0.3038], ["O", "4e", 0.25, 0.5924, 0.5943]], "relaxed_in": "r²SCAN", "starting_structure": "a calculated one from the Materials Project"}, "values": {"conductivity_W_per_m_K": null}, "ground_state": {"method": "r²SCAN", "program": "dft", "energy_above_hull_meV_per_atom": 23, "magnetic_order": "none"}, "notes_on_the_results": {"notes": ["The conductivity isn't settled, since the fitted force constants give imaginary phonons, among them one of 7i cm⁻¹ at q = (0, 0, 1/3) (in the Brillouin zone of Pmmn), moving the atoms mostly along b, with 64% of its kinetic energy on Nb (43% on Nb2 and 21% on Nb1) and 30% on O, which may be the fit's error or a real instability.", "With the imaginary modes simply left out, phono3py gives 3.3 W/(m K) at 300 K, as a mean over directions, with principal values from 1.1 to 6.0. That is by relaxation times and tunnelling, and without four-phonon scattering. It may be far off, and counts as no value. In our test in DFT, five real crystals with modes of up to 110i cm⁻¹ came out at 0.3 to 1.9 times their measured conductivities.", "In its harmonic spectrum, by frozen waves, a mode at Γ or on the zone's boundary is too soft, beside the calculation's noise, to be sure of its frequency or that it's real.", "The remaining notes are on the crystal's structure and ground state.", "The crystal lies 23 meV per atom above another structure of this formula, one built by analogy with a form of LiNb₃O₈, in space group P2_1/c."]}, "run_times": {"this_property": ["Drawing of randomly displaced supercells: 3 s on 4 vCPUs (Intel Xeon).", "r²SCAN single point, 62 runs: from 22 s (96 atoms, 4 k-points) to 1.9 min (120 atoms, 2×2×2 k-mesh) on 4 vCPUs, summing to 48 min.", "r²SCAN DFPT permittivity and Born charges with their ground state (24 atoms, 36 k-points, further k-points of its own for the field's response): 55 s on 4 vCPUs (Intel Xeon 6975P-C).", "phono3py, harmonic phonons, after a fit of force constants to given forces (24 atoms, 275 q-points): 76 s on 16 vCPUs (AMD EPYC).", "phono3py, phonon Boltzmann transport by relaxation times with three-phonon scattering, after a fit of force constants to given forces (24 atoms, 275 q-points): 2.9 min on 16 vCPUs (Intel Xeon).", "Together these used 4.3 vCPU-hours."]}}